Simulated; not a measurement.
{"fragment": "SiCl2CH3", "formula": "SiCH3Cl2", "face": "IrSi(011)", "about": "Part of a network of reactions for the thermal atomic layer deposition of IrSi on itself. The slab was cut from the crystal at rev-vdW-DF2's lattice (a = 5.556, b = 3.295, c = 6.265 Å), and is 7.4 Å thick, with its lowest 50% of atoms held and Si outermost. In rev-vdW-DF2 it had the lowest surface energy, by only 1 to 3%, of 38 endings of 9 low-index faces that aren't polar, each in its smallest cell, at chemical potentials midway between those of the film's equilibria with its two neighbouring solids. In rev-vdW-DF2's tests of this slab with Cl, CO and an adatom, a finer k-mesh than the energies' moved an energy of adsorption by up to 0.03 eV (1.6%), and more held layers by 0.07 eV (4.1%), where the percentages are of those energies' mean size.", "method": "Plane-wave PAW DFT. rev-vdW-DF2 made the structures and vibrations, from starts that learned potentials proposed, and r²SCAN+rVV10, optB88-vdW and RPBE are single points on those structures. optB88-vdW is close kin to rev-vdW-DF2, so their agreement shows little, and RPBE has no dispersion, so it binds large fragments too weakly. A star marks what is adsorbed. Each fragment is alone in its cell on a clean face, where a film that grows is crowded and rough. Energies are electronic, with no zero-point energy unless they say so. The slab is Ir48Si48, with its lowest 48 atoms held, in a cell of 1.57 nm² by 25 Å, with a dipole correction. Its k-mesh is 2×2 shifted for structures and 2×2 shifted for energies, which are extrapolated from a Gaussian smearing of 0.2 eV. Each energy had a search for lower electronic states. rev-vdW-DF2's also tested for a magnet, and the other methods have spin only where it found one. Free molecules and solids were relaxed in rev-vdW-DF2 too, in cells and meshes of their own, and each method has one cutoff for them and the slab. Atoms count as bonded within 1.22 times the sum of their covalent radii plus 0.1 Å, and hollows of different stacking aren't told apart. Wavenumbers are with the slab held still, so by the reduced mass the stretch of a bond to one of its atoms is too low, by up to about half where that atom is much the lighter.", "search": "The learned potential PET-MAD relaxed 112 starts, which were made by docking it at random sites. It then tried 64 changes to the lowest. Another learned potential relaxed 144 more starts. DFT relaxed 5 of the proposed structures.", "known_errors": ["Against 9 binding energies of H, O and small molecules on Ru, Rh and Ir, derived from measurements, the mean absolute error was 0.33 eV (29% of the mean size) in rev-vdW-DF2, 0.49 (43%) in r²SCAN+rVV10, 0.33 (29%) in optB88-vdW and 0.29 (25%) in RPBE. In rev-vdW-DF2, all of them were too strong. RPBE's error is mostly that of NH₃ and two alkanes, which it binds too weakly or not at all. In rev-vdW-DF2, 7 differences between them of over 0.2 eV (0.61 on average) were 25% off, and 100% had the right sign. So rev-vdW-DF2 missed our pass mark (0.2 eV and 25%, with differences under 50% off and 85% right in sign). Trends between faces are barely tested. No measured case had a halogen, a precursor or a large ligand, or was on Mo or a compound.", "A random 75 early fragments were searched again, about three times as hard and from another seed. In rev-vdW-DF2 that found a state over 0.1 eV lower (3% of a mean formation energy) in 6 of them, by at most 0.8 eV. The larger ones among them had had about 50 to 65 starts on PET-MAD, where later ones have 112."], "first_starts_that_became_something_else_on_PET-MAD": {"SiClCH3* + Cl*": 9, "CH3* + SiCl2*": 1}, "formation_energy_eV": {"reaction": "CH4(g) + SiH4(g) + 2 HCl(g) → SiCl2CH3* + 3.5 H2(g)", "rev-vdW-DF2": -3.08, "r²SCAN+rVV10": -3.36, "optB88-vdW": -3.06, "RPBE": -1.8, "range": "1.56 eV, 55% of their mean size (0.30 eV without RPBE)", "signs": "agree"}, "in_rev-vdW-DF2": {"bonded": "Si to 1 Ir; Cl to 1 Si (×2)", "bonds_to_the_slab_Å": {"Si5–Ir(s)": [2.28], "Cl6–Si(s)": [2.47], "Cl7–Si(s)": [2.53]}, "own_bonds_Å": {"C1–H2": 1.1, "C1–H3": 1.1, "C1–H4": 1.1, "C1–Si5": 1.86, "Si5–Cl6": 2.25, "Si5–Cl7": 2.2}, "bader_charge_e": 0.22, "bader_charges_e": {"C1": -0.74, "H2": 0.04, "H3": 0.04, "H4": 0.04, "Si5": 2.23, "Cl6": -0.7, "Cl7": -0.7}, "work_function_eV": {"clean": 4.95, "with_it": 4.62}, "d_band_centre_of_the_bonded_atoms_when_clean_eV": -2.08, "largest_move_of_a_slab_atom_Å": 0.21, "wavenumbers_cm-1": "40 61 68 133 134 170 185 191 224 299 345 389 709 772 778 1225 1387 1391 2938 3020 3034", "poses_and_their_eV_above_it_on_the_structures_mesh": [["Si to 1 Ir; Cl to 1 Si (×2)", 0.0], ["Si to 1 Ir; Cl to 1 Si", 0.08], ["Si to 1 Ir; Cl to 1 Si", 0.17], ["Si to 1 Ir; Cl to 1 Si (×2)", 0.29]], "structure_Å": "C1 0.00 0.00 2.81; H2 -1.09 -0.12 2.70; H3 0.27 1.04 2.57; H4 0.29 -0.21 3.85; Si5 0.88 -1.15 1.65; Cl6 2.97 -1.03 2.48; Cl7 0.42 -3.14 2.47; Ir(s) 1.07 -1.35 -0.62; Si(s) 3.42 -1.04 0.05; Si(s) 0.82 -3.68 0.03"}, "run_times": ["a search for a fragment's poses with the learned potential PET-MAD (103 atoms): 442 s on 16 vCPUs (Intel Xeon).", "relaxations with a learned potential, and not DFT (103 atoms): 20 s on one shared H100.", "rev-vdW-DF2 relaxation of a slab, 6 runs (96 to 103 atoms): 55 to 835 s each on 16 vCPUs (AMD EPYC, Intel Xeon).", "rev-vdW-DF2 single point on a slab, with a search for lower electronic states, 4 runs (96 to 103 atoms): 29 to 335 s each on 16 vCPUs (AMD EPYC).", "r²SCAN+rVV10 single point on a slab, with a search for lower electronic states, 2 runs (96 to 103 atoms): 116 to 145 s each on 16 vCPUs (AMD EPYC).", "optB88-vdW single point on a slab, with a search for lower electronic states, 2 runs (96 to 103 atoms): 31 to 46 s each on 16 vCPUs (AMD EPYC).", "RPBE single point on a slab, with a search for lower electronic states, 2 runs (96 to 103 atoms): 21 to 102 s each on 16 vCPUs (AMD EPYC, Intel Xeon).", "rev-vdW-DF2 force constants of an adsorbate by finite differences in the DFT code, 2 runs (103 atoms): 400 to 480 s each on 16 vCPUs (AMD EPYC)."]}